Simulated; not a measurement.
{"formula": "ScAl3", "space_group": "Pm-3m", "property": "barrier to an atom's migration", "of": {"atom": "Al", "mechanism": "vacancy", "path": "the easiest"}, "method": {"name": "r²SCAN in a supercell, on paths from nudged elastic bands in the learned potential PET-MAD", "program": "The DFT code, with UPET 0.3.1 and ASE 3.30 for the paths", "known_error": "For vacancies in eight pure metals in our tests, plain r²SCAN missed measured barriers by 0.12 eV on average."}, "notes": ["The barrier is the least energy, above the lowest form of one isolated vacancy, at which the hops that were found join into an endless path. The energy to make the vacancy, its binding to other defects, and zero-point motion are left out.", "The supercell has 64 atoms and repeats every 11.6 Å, with the crystal's lattice held. The vacancy is neutral, since the crystal is a metal.", "The potential's own values and the size corrections come from structures that the learned potential PET-MAD relaxed and DFT didn't. The potential was trained on r²SCAN.", "Each energy has its own size correction, for the strain between the defect and its periodic copies, which the potential finds in a cell of 256 atoms.", "Fixed settings of the search for hops, unless a run says otherwise: BFGS relaxes the defect's forms to 0.015 eV/Å or for 150 steps, whichever comes first. A band starts with 5 to 9 images between its ends, and has springs of 1 eV/Å² and the improved tangent. FIRE moves it to 0.3 eV/Å or for 25 steps, and then, with its top image climbing and looser limits for the others, to 0.04 eV/Å or for 80 steps. A band that passes a resting place is split there. A top image that hasn't settled is then moved on its own, by BFGS. A hop is given up if its ends relax to other places, if over 0.12 eV/Å is left on its top image, or if an atom jumps over 2.2 Å between images. In a larger cell BFGS relaxes each form and saddle to 0.01 eV/Å or for 110 steps, with a saddle kept from moving along its band. Any band still running 120 minutes into the search is stopped, and so is any relaxation at 180 minutes.", "Fixed settings of DFT's correction of a hop: it takes up to 10 quasi-Newton steps, which start from the potential's force constants and move no atom over 0.2 Å. They end once the next is predicted to change the energy by under 0.02 eV, or 0.06 after the last that is allowed, and that change is added. A saddle whose first forces reach 0.15 eV/Å (rms) is also tested by a step off it, if any step is left."], "caution": "Some of these results are doubtful; see the notes after them.", "values": {"barrier_eV": 1.04, "path_crosses_the_crystal": "in all three directions", "hops_calculated_in_DFT": [{"between": "two Al sites", "length_Å": 2.89, "direction": "along ⟨110⟩", "saddle_above_the_lowest_form_eV": 1.04}], "neighbours_of_the_moving_atom": {"at_the_limiting_saddle": "4 Al at 2.54 to 2.96 Å and 2 Sc at 2.77 Å", "nearest_other_atom_there": "Al at 3.41 Å", "nearest_Al_there_had_they_not_moved": "2.35 to 2.98 Å", "nearest_Al_when_it_is_on_its_lattice_site": "8 at 2.89 Å"}, "size_correction_in_the_barrier_eV": 0.03, "by_the_learned_potential_alone": {"barrier_eV": 0.99, "energies_along_the_limiting_hop_without_size_correction_eV": [0.0, 0.32, 0.81, 0.96, 0.79, 0.31, 0.0], "limiting_hop_bows_by_Å": 0.3}}, "structure": {"cell": {"a": 4.086}, "sites": [["Sc", "1a", 0, 0, 0], ["Al", "3c", 0, 0.5, 0.5]], "relaxed_in": "r²SCAN", "starting_structure": "a calculated one from the Materials Project"}, "ground_state": {"method": "r²SCAN", "program": "dft", "energy_above_hull_meV_per_atom": 0, "magnetic_order": "none"}, "notes_on_the_results": {"notes": ["For the vacancy, DFT's energy is that of a structure which the potential relaxed and DFT didn't, since DFT's forces on it were already small. Only hops between Al's own sites were tried, though in an alloy a path through another element's may be lower.", "On the potential's vacancy and saddle, r²SCAN found forces of 0.06 eV/Å (rms). Relaxing the saddle in r²SCAN moved atoms by up to 0.06 Å. That took 1 step for the saddle.", "In the supercell the potential has 0.96 eV for the saddle that limits its own easiest path, and on the same structures, with no atom moved, a second potential, PET-OMat, has 1.05 eV.", "The search follows a limited number of forms and hops, and can miss a lower path. Of 3 candidate hops, 1 was followed to a saddle.", "The remaining notes are on the crystal's structure and ground state.", "Learned potentials relaxed some other structures of this formula and put them higher, and DFT didn't calculate them, so one may still be lower."]}, "run_times": {"this_property": ["The learned potential PET-MAD, relaxations and nudged elastic bands for a vacancy's hops (63 atoms, at least 1 path, minima and saddles relaxed again with 255 atoms): 2.5 min on 16 vCPUs (AMD EPYC).", "The learned potential PET-MAD, finite-difference Hessian to precondition DFT's steps, 2 runs (63 atoms): 50 to 51 s each on 4 vCPUs (AMD EPYC).", "r²SCAN single point, 3 runs (63 atoms, 4×4×4 k-mesh): 21 to 32 s each on 16 vCPUs (AMD EPYC), summing to 84 s.", "Together these used 70 vCPU-minutes."]}}